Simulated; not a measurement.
{"formula": "CdInIBr4", "space_group": "C2/m", "property": "relaxed structure and formation energy", "method": {"name": "r²SCAN+rVV10", "program": "dft", "known_error": "On crystals of molecules or chains in our tests, it missed measured formation enthalpies by 0.07 eV per atom and volumes by 3% on average. Its competing phases and elements may have used any of our builds. Put on one zero, their energies agreed within 0.13 meV per atom in nine of ten, but about one magnetic run in fifty ended in another state."}, "notes": ["The values with spin–orbit coupling rest on a further run, with no atom moved. All the others leave it out.", "The hull is built from a list of measured and predicted phases of these elements, in the same method. Most of those were relaxed by a learned potential and then loosely by DFT, which in a few left the potential's cell as it was.", "A label such as Br1 counts that element's sites, in the structure's order.", "The formation energy is relative to hcp Cd, fcc In, solid I₂ and solid Br₂.", "Our list of phases has no other structure of this formula, so none was compared.", "The gap of a halide in r²SCAN+rVV10 is typically 25 to 35% too narrow, by our tests."], "caution": "Some of these results are doubtful; see the notes after them.", "values": {"formation_energy_eV_per_atom": -0.826, "energy_above_hull_meV_per_atom": 127, "cohesive_energy_eV_per_atom": 2.45, "band_gap_eV": 2.33, "gap_is_direct": true, "least_direct_gap_eV": 2.33, "density_g_per_cm3": 4.05, "volume_Å3_per_atom": 39.44, "magnetic_order": "none", "formation_energy_with_spin_orbit_eV_per_atom": -0.821, "band_gap_with_spin_orbit_eV": 2.27, "least_direct_gap_with_spin_orbit_eV": 2.27, "dimensions_of_bonding": 1, "is_polar": false, "nearest_neighbours_Å": {"In–Br": 2.46, "Cd–Br": 2.63, "Cd–I": 2.79}, "neighbours": {"Cd": "2 Br at 2.63 Å and 2 I at 2.79 and 2.81 Å [CdBr₂I₂ tetrahedron, angles 106 to 116°]", "In": "4 Br (1 at 2.46, 1 at 2.48 and 2 at 2.63 Å) [InBr₄ tetrahedron, angles 90 to 119°]", "I": "2 Cd at 2.79 and 2.81 Å (74° apart)", "Br1": "1 In at 2.46 Å", "Br2": "1 In at 2.48 Å", "Br3": "1 In at 2.63 Å and 1 Cd at 2.63 Å (In–Br–Cd 111°)"}, "shortest_distances_of_other_pairs_Å": {"Cd–Cd": 3.39}, "lowest_mixture_of_other_formulas": [{"formula": "InBr3", "space_group": "C2/m", "share_of_atoms": 0.571, "formation_energy_eV_per_atom": -1.007, "structure_is_from": "the Materials Project"}, {"formula": "CdBr2", "space_group": "P6_3mc", "share_of_atoms": 0.214, "formation_energy_eV_per_atom": -1.048, "structure_is_from": "the Materials Project"}, {"formula": "CdI2", "space_group": "P6_3mc", "share_of_atoms": 0.214, "formation_energy_eV_per_atom": -0.71, "structure_is_from": "the Materials Project"}], "energy_above_that_mixture_meV_per_atom": 127}, "structure": {"cell": {"a": 14.539, "b": 7.958, "c": 9.778, "beta": 102.53}, "sites": [["Cd", "4i", 0.1157, 0, 0.0802], ["In", "4i", 0.3915, 0, 0.7466], ["I", "4i", 0.0399, 0, 0.792], ["Br", "4i", 0.3537, 0, 0.4888], ["Br", "4i", 0.4378, 0, 0.1442], ["Br", "8j", 0.2157, 0.2668, 0.1784]], "relaxed_in": "r²SCAN+rVV10", "before_relaxation": {"source": "a calculated one from the Alexandria database", "space_group": "C2/m", "cell": {"a": 16.272, "b": 8.059, "c": 10.708, "beta": 98.54}, "sites": [["Cd", "4i", 0.0987, 0, 0.099], ["In", "4i", 0.3768, 0, 0.7256], ["I", "4i", 0.0605, 0, 0.8308], ["Br", "4i", 0.3311, 0, 0.4943], ["Br", "4i", 0.4737, 0, 0.1845], ["Br", "8j", 0.2018, 0.2531, 0.1775]]}}, "notes_on_the_results": {"notes": ["DFT reaches this structure both by itself and after a learned potential has taken the relaxation's first steps. No distortion of lower symmetry was looked for, except any that an order of spins or orbitals brings, so the crystal may be unstable against one.", "The crystal's relaxation moved far from the starting structure.", "Through its 2 I and 2 Br, Cd shares an edge with 1 Cd, and corners with 2 In. Through its 4 Br, In shares corners with 2 Cd.", "The strongest bonds, judged by their lengths, form chains, and the shortest contact between those is Br–Br at 3.83 Å.", "No moments survive from a start with parallel spins.", "The band gap is direct, at Γ."]}, "run_times": {"relaxation_and_ground_state": ["The learned potential PET-MAD, first guess at the structure, which DFT may not use (14 atoms): 11 s on 4 vCPUs (Intel Xeon).", "r²SCAN+rVV10 single point, 2 runs (14 atoms): 19 s (15 k-points) and 43 s (18 k-points, spin-polarised) on 4 vCPUs (Intel Xeon).", "r²SCAN+rVV10 single point (14 atoms, 18 k-points, spin-polarised): 9 s on 16 vCPUs (Intel Xeon).", "r²SCAN+rVV10 relaxation, 4 runs (14 atoms): from 6 s (15 k-points, 2 steps) to 26 s (15 k-points, 9 steps) on 16 vCPUs, summing to 68 s.", "r²SCAN+rVV10 single point with band energies, 2 runs (14 atoms, 18 k-points): 6 s (bands at 16 k-points) and 13 s (bands at 64 k-points) on 16 vCPUs.", "r²SCAN+rVV10+SOC single point with band energies (14 atoms, 15 k-points, bands at 12 k-points): 29 s on 16 vCPUs (Intel Xeon).", "Together these used 38 vCPU-minutes."]}}